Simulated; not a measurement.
{"property": "formation energy and charge levels of a defect in a 2D semiconductor or insulator", "host": "monolayer MoTe₂ (2H)", "formula": "MoTe2", "defect": "an adatom of Os", "symbol": "Os_ad", "series": ["Adatoms on monolayer MoTe₂, with what is put in changing", "Monolayers with Os as an adatom, with the host changing"], "method": "Plane-wave PAW DFT in our DFT code, on a free-standing monolayer that repeats only in its plane, with no symmetry and no vibrations. r²SCAN+rVV10 made 114 rough relaxations in a cell of 36 sites at one k-point, from different sites, remade bonds, random moves and net spins, and from the lowest neutral shapes among 120 relaxations in the learned potential PET-MAD and in another. r²SCAN+rVV10 relaxed the lowest few at each charge in the main cell of 108 sites at Γ, and HSE06, which has no dispersion here, relaxed the lowest few of those, and each charge's shape at the next. r²SCAN+rVV10 also tried HSE06's lowest. rev-vdW-DF2 relaxed only r²SCAN+rVV10's lowest, or failing that HSE06's. Each of these three functionals has its own lattice, which is held. Forces were brought under 0.025 eV/Å. The charges from −2 to +2 were tried. The screened hybrid is a single point on HSE06's structure. It is r²SCAN with a share of exact exchange that follows the sheet's calculated screening, from 5% at short range to 100% at long range. Spin–orbit coupling is only in the values that name it, which are single points with any moment along the normal. Each listed charge's lowest state in the main cell was tested by our DFT code's search for lower electronic states. A charged cell is corrected to a lone defect by our own form of the dielectric-slab correction (after Komsa and others, Phys. Rev. X 4, 031044), with r²SCAN+rVV10's static polarisabilities and the far atoms' potentials.", "lab_check_and_known_error": "This kind missed its lab check for levels, sites and ionisation energies, and passed it for the type of doping. The levels were measured by tunnelling in Mo and W dichalcogenides on substrates, while these sheets are free, and are themselves uncertain by 0.1 to 0.35 eV. With spin–orbit shifts added, HSE06's one-electron levels missed 21 measured depths by 0.30 eV on average (14% of the gap, against a mark of 10%), mostly by being shallower, and ordered 87% of clearly different pairs rightly. Its charge transition levels missed 12 by 0.29 eV (15%), the screened hybrid's by 0.27 (14%), and both ordered only 55% rightly. HSE06 had the measured type of doping in 24 of 26 cases, and the site, shape or spin in 10 of 14, some of them measured on thicker crystals, and two hosts' ionisation energies missed by 3% on average. Before doubtful measurements were set aside those were 25 of 29, 10 of 15 and, for three hosts, 6%. No formation energy was checked against a measurement. In r²SCAN+rVV10, and mostly in Mo and W dichalcogenides, a cell about twice as large moved formation energies and levels by 0.02 eV on average (under 1% of the mean energy or gap), though a shallow carrier's can move by 0.2. In that functional VASP repeated 49 formation energies to 0.02 eV on average (0.7% of their mean size), and 99 levels to under 0.01 eV (0.3% of the gap). In 59 cases from across this kind, a search with three times the starts found an HSE06 state that was over 0.1 eV lower (4% of a typical gap) at 10 of 195 charges, by up to 0.85 eV, though at none in a Mo or W dichalcogenide.", "definitions": "A defect counts as named while its guests stay near their sites and no other atom leaves its own by most of a bond. Other defects of the same atoms, such as swaps, weren't searched in full. Charge transition levels are thermodynamic, between the lowest shapes and spins found at each charge, and include the weakly screened energy of charging a sheet in vacuum. Of the band gaps, only the screened hybrid's and G₀W₀'s have that energy too, so a level just beyond another method's edge (a negative depth) can be inside a free sheet's gap. The screened hybrid's depths can be a few tenths of an eV too large, as its gap is mostly wider than G₀W₀'s and lacks spin–orbit coupling. A substrate or a dielectric would narrow the gap, and make donors and acceptors shallower. A carrier spreads over the cell if its mean weight on the outer half of the atoms is over 60% of that on all. A charge that is only such a carrier isn't counted, and a method that doesn't hold a charge has no value for its levels. A defect that is positive at mid-gap acts as a donor, and one that is negative as an acceptor, while a neutral one may still be a deep trap. There two charges are given where a level lies within 0.1 eV, and a neutral defect's spread carrier counts as given up. The screening length is 2π times the in-plane polarisability. One-electron levels are Kohn–Sham eigenvalues above that method's valence band, aligned by the far atoms with no charge correction. They're among the ten bands on either side of the last filled one, less those that spread over the cell. Without spin or spin–orbit coupling each holds two electrons. HSE06's solid reservoirs have r²SCAN+rVV10's cells, which are scaled to its own minimum unless they hold layers, chains or molecules. In a limit that is rich in one of the host's elements, the monolayer sets the other's, and no further compound is considered. A method in which the monolayer is unstable against its elements has no such limits. Heights count from the bent sheet, and nearest atoms are in Å from the defect's middle, with z along the normal. Moments are Hirshfeld's. A small v is a vacancy.", "notes": ["HSE06 suits metals poorly, so its formation energies that rest on metallic Os are less sure, though the levels don't rest on that. In HSE06, r²SCAN+rVV10 and rev-vdW-DF2 that metal has a cohesion of about 7.5, 8.6 and 8.7 eV an atom.", "In HSE06 and r²SCAN+rVV10 neutral Os_ad is metastable, since the same atoms are lower as another defect, which is described at the end. No barrier between them was calculated, and no other neutral value is of that form.", "At the charge +2, HSE06 didn't hold a further hole at the defect.", "In HSE06 the level to the charge -2 lies well inside the conduction band, and isn't listed."], "host_values": {"lattice_constants_Å": {"HSE06": [3.512], "r²SCAN+rVV10": [3.54], "rev-vdW-DF2": [3.538]}, "bonds_in_HSE06_Å": {"Mo–Te": [2.7]}, "band_gap_eV": {"HSE06": 1.57, "screened hybrid": 1.9, "r²SCAN+rVV10": 1.17, "rev-vdW-DF2": 1.11, "r²SCAN+rVV10 with spin–orbit coupling": 1.04, "G₀W₀ from r²SCAN, on HSE06's structure": 1.67}, "valence_band_from_the_vacuum_eV": {"HSE06": -5.22, "screened hybrid": -5.4, "r²SCAN+rVV10": -5.08, "rev-vdW-DF2": -5.08, "r²SCAN+rVV10 with spin–orbit coupling": -4.95}, "static_screening_length_in_r²SCAN+rVV10_Å": 67.6, "carriers_trapped_by_the_perfect_sheet": {"about": "In the same cells and methods, the sheet with no defect was searched for a pair of holes or of electrons that traps itself, from joined atoms and broken bonds, and in HSE06 for a single carrier, from a few distortions. A positive depth means that they are lower trapped than in the band, and a negative one that the state is metastable. No barrier to trapping was calculated, and none of this was checked against a measurement.", "states": [{"carriers": "an electron", "structure_in_HSE06": "No bond is made or broken. The largest moment is 0.78 μB, on Mo.", "transition": "(0/-1)", "below_the_conduction_band_eV": {"HSE06": -0.06, "screened hybrid": 0.02}}, {"carriers": "two electrons", "structure_in_HSE06": "No bond is made or broken. The largest moment is 0.80 μB, on Mo.", "transition": "(0/-2)", "below_the_conduction_band_eV": {"HSE06": -0.33, "screened hybrid": -0.24}}]}, "formation_energy_eV_per_formula_unit": {"HSE06": -1.0, "r²SCAN+rVV10": -0.66, "rev-vdW-DF2": -0.53}}, "formation_energy_when_neutral_eV": {"caution": "Some of these results are doubtful; see the notes after them.", "from hcp Os": {"HSE06": 5.41, "r²SCAN+rVV10": 5.68, "rev-vdW-DF2": 5.66}, "notes_on_the_results": {"caution": ["At the charge 0 the same atoms were 2.6 eV lower as another defect, in HSE06, which isn't counted."]}}, "energy_released_as_the_free_neutral_atom_joins_the_sheet_eV": {"HSE06": 2.05, "r²SCAN+rVV10": 2.88, "rev-vdW-DF2": 3.05}, "charge_with_the_Fermi_level_at_mid_gap": {"HSE06": "0", "screened hybrid": "0", "r²SCAN+rVV10": "0", "rev-vdW-DF2": "0"}, "charges_stable_within_the_gap": {"HSE06": [1, 0, -1], "screened hybrid": [1, 0, -1]}, "charge_transition_levels": [{"transition": "(+1/0)", "caution": "Some of these results are doubtful; see the notes after them.", "from_the_vacuum_eV": {"HSE06": -4.95, "screened hybrid": -5.03, "r²SCAN+rVV10": -5.12, "rev-vdW-DF2": -5.19, "r²SCAN+rVV10 with spin–orbit coupling": -5.06}, "above_the_valence_band_eV": {"HSE06": 0.27, "screened hybrid": 0.37, "r²SCAN+rVV10": -0.05, "rev-vdW-DF2": -0.11, "r²SCAN+rVV10 with spin–orbit coupling": -0.11}, "below_the_conduction_band_eV": {"HSE06": 1.3, "screened hybrid": 1.53, "r²SCAN+rVV10": 1.22, "rev-vdW-DF2": 1.22, "r²SCAN+rVV10 with spin–orbit coupling": 1.15}, "notes_on_the_results": {"caution": ["At the charge +1 the same atoms were 1.0 eV lower as another defect, in r²SCAN+rVV10's rough search, which isn't counted. At the charge 0 the same atoms were 2.6 eV lower as another defect, in HSE06, which isn't counted."]}}, {"transition": "(0/-1)", "caution": "Some of these results are doubtful; see the notes after them.", "from_the_vacuum_eV": {"HSE06": -3.87, "screened hybrid": -3.92, "r²SCAN+rVV10": -4.0, "rev-vdW-DF2": -4.17, "r²SCAN+rVV10 with spin–orbit coupling": -3.99}, "above_the_valence_band_eV": {"HSE06": 1.34, "screened hybrid": 1.48, "r²SCAN+rVV10": 1.07, "rev-vdW-DF2": 0.91, "r²SCAN+rVV10 with spin–orbit coupling": 0.96}, "below_the_conduction_band_eV": {"HSE06": 0.23, "screened hybrid": 0.42, "r²SCAN+rVV10": 0.1, "rev-vdW-DF2": 0.19, "r²SCAN+rVV10 with spin–orbit coupling": 0.08}, "notes_on_the_results": {"caution": ["At the charge 0 the same atoms were 2.6 eV lower as another defect, in HSE06, which isn't counted. At the charge -1 the same atoms were 2.1 eV lower as another defect, in r²SCAN+rVV10's rough search, which isn't counted."]}}], "agreement_of_the_methods": "HSE06, r²SCAN+rVV10 and rev-vdW-DF2 agree on the sign of the formation energy from the elements, and span 0.27 eV, or 5% of the largest. HSE06, screened hybrid, r²SCAN+rVV10 and rev-vdW-DF2 agree on its charge at mid-gap. From the vacuum, the 4 functionals' (+1/0) levels span 0.24 eV, or 15% of HSE06's gap. From the vacuum, the 4 functionals' (0/-1) levels span 0.30 eV, or 19% of HSE06's gap.", "states": [{"charge": 1, "method": "HSE06", "net_spin_μB": 3, "structure": "One Os lies 1.36 Å beyond the sheet's outer plane of atoms, in line with a site of Mo along the normal, with 3 Te at 2.53 Å and 1 Mo at 3.12 Å.", "largest_moments_μB": ["Os 2.04", "Mo 0.48", "Te 0.08", "Te 0.08", "Te 0.08"], "Bader_charges_e": ["Os -0.06"], "one_electron_levels_in_the_gap_eV": {"HSE06": ["1.11: up, empty, 44% on Mo, 31% on Os, 25% on Te", "1.07: down, empty, 39% on Mo, 35% on Te, 26% on Os", "1.24 (×2): down, empty, 41% on Mo, 34% on Os, 25% on Te"], "r²SCAN+rVV10 with spin–orbit coupling": ["0.45: empty", "0.57: empty", "0.63 (×2): empty"]}, "charge_correction_eV": 0.69, "nearest_atoms": ["Os 0.00 0.00 3.19", "Te 0.00 2.14 1.83", "Te 1.85 -1.07 1.83", "Te -1.85 -1.07 1.83", "Mo 0.00 0.00 0.07"], "next_states_found": [{"higher_by_eV": {"HSE06": 0.19}, "net_spin_μB": 3, "structure": "One Os lies 1.05 Å beyond the sheet's outer plane of atoms, in line with a site of Mo along the normal, with 3 Te at 2.52 (×2) and 2.54 Å and 1 Mo at 2.73 Å."}, {"higher_by_eV": {"HSE06": 0.21}, "net_spin_μB": 1, "structure": "One Os lies 1.21 Å beyond the sheet's outer plane of atoms, in line with a site of Mo along the normal, with 3 Te at 2.50 Å and 1 Mo at 2.92 Å."}]}, {"charge": 0, "method": "HSE06", "net_spin_μB": 2, "structure": "One Os lies 1.07 Å beyond the sheet's outer plane of atoms, in line with a site of Mo along the normal, with 3 Te at 2.49 Å and 1 Mo at 2.74 Å.", "largest_moments_μB": ["Os 1.29", "Mo 0.94", "Mo -0.06", "Mo -0.06", "Mo -0.06", "Mo -0.06", "Mo -0.06"], "Bader_charges_e": ["Os -0.32"], "one_electron_levels_in_the_gap_eV": {"HSE06": ["1.54: up, empty, 66% on Mo, 19% on Os, 16% on Te", "0.06: down, filled, 43% on Mo, 34% on Te, 23% on Os", "1.43 (×2): down, empty, 46% on Mo, 29% on Os, 25% on Te"], "r²SCAN+rVV10 with spin–orbit coupling": ["0.08: filled", "0.75: empty", "0.89: empty"]}, "nearest_atoms": ["Os 0.00 0.00 2.97", "Te 0.00 2.29 1.99", "Te 1.99 -1.15 2.00", "Te -1.99 -1.15 2.00", "Mo 0.00 0.00 0.23"], "next_states_found": [{"higher_by_eV": {"HSE06": 0.24}, "net_spin_μB": 0, "structure": "One Os lies 1.07 Å beyond the sheet's outer plane of atoms, in line with a site of Mo along the normal, with 3 Te at 2.49 Å and 1 Mo at 2.74 Å. Its moments are opposed (a broken-symmetry state), so this isn't a true gap between multiplets."}, {"higher_by_eV": {"HSE06": 0.4}, "net_spin_μB": 4, "structure": "One Os lies 1.45 Å beyond the sheet's outer plane of atoms, in line with a site of Mo along the normal, with 3 Te at 2.56 Å and 1 Mo at 3.22 Å."}]}, {"charge": -1, "method": "HSE06", "net_spin_μB": 1, "structure": "One Os lies 1.07 Å beyond the sheet's outer plane of atoms, in line with a site of Mo along the normal, with 3 Te at 2.46 (×2) and 2.48 Å and 1 Mo at 2.76 Å.", "largest_moments_μB": ["Os 0.77", "Mo 0.36", "Mo -0.09", "Mo -0.09"], "Bader_charges_e": ["Os -0.45"], "one_electron_levels_in_the_gap_eV": {"HSE06": ["0.18: up, filled, 43% on Mo, 31% on Te, 26% on Os", "0.27: up, filled, 41% on Mo, 31% on Te, 28% on Os", "0.44: up, filled, 41% on Mo, 34% on Os, 25% on Te", "0.14: down, filled, 42% on Os, 29% on Mo, 29% on Te", "0.19: down, filled, 38% on Os, 33% on Mo, 30% on Te", "0.35: down, filled, 39% on Mo, 33% on Te, 28% on Os", "0.67: down, filled, 44% on Mo, 34% on Os, 22% on Te"], "r²SCAN+rVV10 with spin–orbit coupling": ["0.01 (×2): filled", "0.05: filled", "0.19 (×2): filled", "0.30: filled", "0.42: filled", "0.57: filled", "1.02: empty"]}, "charge_correction_eV": 0.65, "nearest_atoms": ["Os 0.00 0.00 2.96", "Te 1.93 -1.16 1.98", "Te -0.04 2.26 1.98", "Te -1.98 -1.14 1.99", "Mo 0.05 0.03 0.21", "Te 3.49 2.02 1.85"], "next_states_found": [{"higher_by_eV": {"HSE06": 0.24}, "net_spin_μB": 3, "structure": "One Os lies 1.21 Å beyond the sheet's outer plane of atoms, in line with a site of Mo along the normal, with 3 Te at 2.49 Å and 1 Mo at 2.92 Å."}]}], "lowest_neutral_shapes_of_the_search": [{"method": "r²SCAN+rVV10, roughly, in the small cell", "above_the_lowest_eV": 0.0, "net_spin_μB": 2, "structure": "One Os lies 1.01 Å beyond the sheet's outer plane of atoms, in line with a site of Mo along the normal, with 3 Te at 2.49 Å and 1 Mo at 2.71 Å."}, {"method": "r²SCAN+rVV10, roughly, in the small cell", "above_the_lowest_eV": 0.46, "net_spin_μB": 4, "structure": "One Os lies 1.43 Å beyond the sheet's outer plane of atoms, in line with a site of Mo along the normal, with 3 Te at 2.55 Å and 1 Mo at 3.20 Å."}, {"method": "r²SCAN+rVV10, roughly, in the small cell", "above_the_lowest_eV": 1.16, "net_spin_μB": 4, "structure": "One Os lies 1.77 Å beyond the sheet's outer plane of atoms, in a hollow, with 3 Te at 2.69 Å."}], "the_same_neutral_atoms_as_another_defect": {"lower_by_eV": {"HSE06": 2.57, "r²SCAN+rVV10": 2.71}, "method": "HSE06", "net_spin_μB": 0, "structure": "One Mo lies in the sheet's middle plane, in a hollow, with 1 Os at 2.48 Å, 2 Mo at 2.62 and 2.66 Å and 6 Te at 2.68 (×2), 2.78 (×2) and 2.93 (×2) Å. One Os lies in the sheet's middle plane, in a hollow, with 3 Mo at 2.48, 2.67 and 2.75 Å and 6 Te at 2.62 (×2), 2.71 (×2) and 3.04 (×2) Å. A site of Mo is empty, and around it Te–Te is 3.50, 3.58 (×2), 3.60, 3.77, 3.86 (×2) and 3.93 (×2) Å, against 3.51 and 3.57 Å in the perfect sheet."}, "run_times": ["r²SCAN+rVV10 single point in our DFT code (36 atoms): 14 s on 4 vCPUs (AMD EPYC).", "r²SCAN+rVV10 rough relaxations of the search, up to eight in turn, in our DFT code, 22 runs (37 atoms): 47 to 7,172 s each on 4 vCPUs (AMD EPYC, Intel Xeon).", "relaxations with a learned potential, and not DFT (37 atoms): 7 s on one shared H100.", "relaxations with the learned potential PET-MAD, and not DFT (37 atoms): 184 s on 16 vCPUs (AMD EPYC).", "r²SCAN+rVV10 single point in our DFT code, 6 runs (108 to 109 atoms): 46 to 156 s each on 16 vCPUs (AMD EPYC, Intel Xeon).", "r²SCAN+rVV10 relaxation in our DFT code, 17 runs (109 atoms): 121 to 698 s each on 16 vCPUs (AMD EPYC).", "HSE06 single point in our DFT code (108 atoms): 14 s on one H100.", "HSE06 relaxation in our DFT code, 13 runs (109 atoms): 19 to 46 s each on one H200.", "HSE06 relaxation in our DFT code, 2 runs (109 atoms): 210 to 2,121 s each on 16 vCPUs (AMD EPYC, Intel Xeon).", "HSE06 relaxation in our DFT code, 3 runs (109 atoms): 35 to 45 s each on one H100.", "r²SCAN+rVV10 search for a lower electronic state in our DFT code, 5 runs (109 atoms): 399 to 1,055 s each on 16 vCPUs (AMD EPYC, Intel Xeon).", "HSE06 search for a lower electronic state in our DFT code, 3 runs (109 atoms): 50 to 222 s each on one H200.", "screened hybrid single point in our DFT code (108 atoms): 43 s on one H200.", "screened hybrid single point with a search for a lower electronic state in our DFT code, 3 runs (109 atoms): 166 to 237 s each on one H200.", "rev-vdW-DF2 single point in our DFT code (108 atoms): 26 s on 16 vCPUs (AMD EPYC).", "rev-vdW-DF2 relaxation with a search for a lower electronic state in our DFT code, 4 runs (109 atoms): 180 to 239 s each on 16 vCPUs (AMD EPYC, Intel Xeon).", "r²SCAN+rVV10 spin–orbit single point in our DFT code (108 atoms): 17 s on one H100.", "r²SCAN+rVV10 spin–orbit single point with a search for a lower electronic state in our DFT code, 3 runs (109 atoms): 69 to 71 s each on one H200.", "HSE06 search for a lower electronic state in our DFT code, 3 runs (109 atoms): 71 to 148 s each on one H100.", "r²SCAN+rVV10 search for a lower electronic state in our DFT code, in which at least one calculation stopped for want of memory (109 atoms): 334 s on 16 vCPUs (AMD EPYC).", "r²SCAN+rVV10 search for a lower electronic state in our DFT code (109 atoms): 36 s on one H100.", "screened hybrid single point with a search for a lower electronic state in our DFT code (109 atoms): 260 s on one H100.", "r²SCAN+rVV10 spin–orbit single point with a search for a lower electronic state in our DFT code (109 atoms): 31 s on one H100."]}